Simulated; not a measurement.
{"material": "Ca2Cu", "space_group": "Pnma (62)", "method": "Plane-wave PAW DFT in our DFT code, on a perfect, fully ordered crystal, which may really be disordered, or stable only at another pressure or temperature. The main method, r²SCAN, relaxed it at 0 K within its space group, and searched its primitive cell for a lower electronic or magnetic state. Its Fermi surface is in r²SCAN, PBEsol, LAK (the meta-GGA of Lebeda, Aschebrock and Kümmel) and HSE06, all from that structure and any moments, with no further search. Spin–orbit coupling is left out unless it's named. The interpolated bands were cut into sheets at a row of energies, for a thermal mean at 295 K, and Chambers's formula was summed over the electrons' semiclassical orbits on them, without magnetic breakdown. Except in any section on phonons, the scattering isn't calculated. Every state is assumed to have either the same mean free path λ or the same relaxation time, whose size then cancels from the weak-field Hall coefficient. In r²SCAN, PBEsol, LAK and HSE06 the sheets are the program's coarser ones, since the run with the usual ones failed. The Hall tensors for assumed scattering in r²SCAN, PBEsol, LAK and HSE06, at 295 K, and any bands' parts of them, come instead from further runs, in which our own code summed the weak-field limit of Chambers's formula over the sheets' triangles, with no orbits. Those sheets were cut at the usual accuracy.", "definitions": "The Hall tensor R is that of E = (R B) × J, and is negative for electrons. Its mean is a third of its trace. The Hall density is 1/|eR|, from that mean, and counts the carriers only for a single round pocket. ρλ is the resistivity times an equal path, and its mean is that of the mean conductivity. The Hall mobility is the size of the mean R over the mean resistivity, so in an anisotropic metal it mixes directions. It's left out where the anisotropy is extreme, or puts it above the mobility for every choice of axes. The ballistic conductance is per area of the named plane. x lies along a, y in the plane of a and b, and z at right angles to both.", "tests": "Our tests, as shares of a Hall tensor's largest component (or of 0.5e-10 m³/C, if that is more), for assumed scattering: in the main method, finer meshes and sheets moved about 4,000 metals' tensors at 0 K by a median 0.3%, about one in 100 by over 10%, and the worst by 56%. Our own sum over the triangles stands in for the orbits where the usual sheets failed, where ρλ differs over tenfold between directions, or where the tensors at 0 and 295 K lie very far apart. In PBEsol, VASP with BoltzTraP2 repeated 131 cells of up to 8 atoms within a median 2.5% for equal paths and 5% for equal times, though a tenth were over about 20% off, and the worst 73%. The finer settings moved the mean transverse magnetoresistance at 100 T nm by a median 0.3% of itself and up to 20%, where it's over 0.001%. HSE06's k-mesh is twice as coarse as the others', and neither it nor the phonons' meshes were tested.", "lab_check": "Our Hall coefficients missed their lab check, which was fixed beforehand for equal paths. In 15 nonmagnetic compounds at room temperature, two of them silicides and none an aluminide, the main method's differed from the measured ones by a median 59%, with one sign wrong, and 5 of 14 elements' signs were wrong too. For equal times the compounds' differed by 57%, with no sign wrong. With the phonons' own scattering they differed by 39%, with no sign wrong, in the 14 that gave a value. Most of the measurements are of films or were read off figures, and three doubtful ones were left out. Other studies of three of our worst misses, which we looked for only afterwards, differ from those used by up to tenfold and lie nearer to ours, so these figures may overstate our errors up to twofold.", "series": ["The Ca–Cu system: Hall coefficients", "Crystals in Pnma with 4+4 Ca and 4 X in the primitive cell: Hall coefficients"], "doubts": ["Dispersion may matter to its structure, and was left out, so any weakly bound layers or chains may lie too far apart.", "Some of these results are doubtful; see the notes after them."], "with_the_phonons'_scattering": "Its phonons weren't calculated, so its stability is unchecked too.", "Hall_coefficient_at_295_K_for_assumed_scattering_1e-10_m3_C": {"r²SCAN": {"equal_mean_free_paths": {"field along a": -0.989, "field along b": 2.55, "field along c": 1.04, "mean": 0.867}, "equal_relaxation_times": {"field along a": -1.28, "field along b": 0.695, "field along c": 1.28, "mean": 0.233}}, "PBEsol": {"equal_mean_free_paths": {"field along a": -0.042, "field along b": 0.935, "field along c": 2.95, "mean": 1.28}, "equal_relaxation_times": {"field along a": 0.361, "field along b": 0.705, "field along c": 4.14, "mean": 1.74}}, "LAK": {"equal_mean_free_paths": {"field along a": -1.15, "field along b": 2.81, "field along c": 0.208, "mean": 0.625}, "equal_relaxation_times": {"field along a": -1.73, "field along b": 0.365, "field along c": -0.464, "mean": -0.61}}, "HSE06": {"equal_mean_free_paths": {"field along a": -0.881, "field along b": 3.75, "field along c": 0.181, "mean": 1.02}, "equal_relaxation_times": {"field along a": -1.65, "field along b": 0.889, "field along c": -0.418, "mean": -0.393}}}, "its_mean_for_equal_paths": {"sign": "All 4 methods with a value have it positive, though they share that assumption.", "range_across_methods_1e-10_m3_C": 0.655, "as_percent_of_their_mean_size": 69.0, "equal_times_give_the_opposite_sign_in": ["LAK", "HSE06"]}, "from_that_mean": {"r²SCAN": {"sign": "as of holes", "Hall_density_1e22_per_cm3": 7.2, "Hall_density_per_atom": 2.2, "Hall_mobility_for_each_nm_of_path_cm2_V_s": 0.438}, "PBEsol": {"sign": "as of holes", "Hall_density_1e22_per_cm3": 4.87, "Hall_density_per_atom": 1.49, "Hall_mobility_for_each_nm_of_path_cm2_V_s": 0.604}}, "by_band_in_r²SCAN_for_equal_paths": {"about": "The bands near the Fermi level, upwards in energy, but for those with next to no part. Two that a screw axis sticks together on a face of the zone count as one.", "bands": [{"percent_of_the_conductivity": 51.5, "part_of_the_mean_Hall_coefficient_1e-10_m3_C": 7.94}, {"percent_of_the_conductivity": 48.3, "part_of_the_mean_Hall_coefficient_1e-10_m3_C": -6.99}, {"percent_of_the_conductivity": 0.2, "part_of_the_mean_Hall_coefficient_1e-10_m3_C": -0.087}, {"percent_of_the_conductivity": 0.0, "part_of_the_mean_Hall_coefficient_1e-10_m3_C": -0.005}]}, "magnetoresistance": {"about": "The rise of the resistivity in a field, in % and to no finer than 0.001, for equal paths. It depends only on the field times the path. A mean is over fields and currents along x, y and z. These values have no lab check.", "transverse_mean": {"r²SCAN": {"100 T nm": 4.7, "1000 T nm": 96.0}, "PBEsol": {"100 T nm": 4.2, "1000 T nm": 93.0}, "LAK": {"100 T nm": 4.8, "1000 T nm": 97.0}, "HSE06": {"100 T nm": 4.9, "1000 T nm": 97.0}}, "longitudinal_mean": {"r²SCAN": {"100 T nm": 1.9, "1000 T nm": 33.0}, "PBEsol": {"100 T nm": 1.5, "1000 T nm": 29.0}, "LAK": {"100 T nm": 2.2, "1000 T nm": 34.0}, "HSE06": {"100 T nm": 2.1, "1000 T nm": 32.0}}, "in_r²SCAN_at_100_T_nm": {"field along x": {"current along x": 2.1, "current along y": 4.5, "current along z": 4.7}, "field along y": {"current along x": 2.7, "current along y": 1.6, "current along z": 4.1}, "field along z": {"current along x": 5.2, "current along y": 6.9, "current along z": 2.0}}}, "Fermi_surface": {"r²SCAN": {"rho_lambda_1e-16_ohm_m2": {"along a": 22.1, "along b": 17.5, "along c": 20.2, "mean": 19.8}, "mean_speed_1e5_m_s": 4.81, "ballistic_conductance_1e15_S_m2": {"(001)": 0.356, "(100)": 0.36, "(010)": 0.384, "(110)": 0.391, "(101)": 0.35, "(011)": 0.399, "(111)": 0.388}}, "PBEsol": {"rho_lambda_1e-16_ohm_m2": {"along a": 25.0, "along b": 19.3, "along c": 20.1, "mean": 21.2}, "mean_speed_1e5_m_s": 4.29, "ballistic_conductance_1e15_S_m2": {"(001)": 0.346, "(100)": 0.327, "(010)": 0.349, "(110)": 0.356, "(101)": 0.32, "(011)": 0.367, "(111)": 0.354}}, "LAK": {"rho_lambda_1e-16_ohm_m2": {"along a": 20.9, "along b": 16.4, "along c": 19.7, "mean": 18.8}, "mean_speed_1e5_m_s": 5.08, "ballistic_conductance_1e15_S_m2": {"(001)": 0.369, "(100)": 0.38, "(010)": 0.41, "(110)": 0.415, "(101)": 0.368, "(011)": 0.423, "(111)": 0.412}}, "HSE06": {"rho_lambda_1e-16_ohm_m2": {"along a": 19.8, "along b": 16.2, "along c": 19.3, "mean": 18.3}, "mean_speed_1e5_m_s": 6.08, "ballistic_conductance_1e15_S_m2": {"(001)": 0.374, "(100)": 0.395, "(010)": 0.416, "(110)": 0.425, "(101)": 0.383, "(011)": 0.43, "(111)": 0.423}}}, "at_0_K": {"Hall_coefficient_1e-10_m3_C": {"r²SCAN": {"equal_mean_free_paths": {"field along a": -1.58, "field along b": 0.829, "field along c": 1.07, "mean": 0.106}, "equal_relaxation_times": {"field along a": -2.09, "field along b": -0.733, "field along c": 1.5, "mean": -0.441}}}, "largest_change_of_a_component_with_finer_meshes_and_sheets_in_r²SCAN": {"equal_mean_free_paths": {"1e-10_m3_C": 0.018, "percent_of_the_largest_component": 1.2}, "equal_relaxation_times": {"1e-10_m3_C": 0.019, "percent_of_the_largest_component": 0.9}}}, "copper_calculated_likewise": {"Hall_coefficient_at_295_K_1e-10_m3_C": {"with_the_phonons'_scattering": {"r²SCAN": -0.399, "PBEsol": -0.389, "RPBE": -0.477}, "equal_mean_free_paths": {"r²SCAN": -0.357, "PBEsol": -0.358, "LAK": -0.35, "HSE06": -0.375}, "equal_relaxation_times": {"r²SCAN": -0.452, "PBEsol": -0.453, "LAK": -0.444, "HSE06": -0.472}}, "transverse_magnetoresistance_at_100_T_nm_percent": {"r²SCAN": 0.027, "PBEsol": 0.027, "LAK": 0.027, "HSE06": 0.028}}, "structure_in_r²SCAN": {"conventional_cell": {"lengths_A": [6.0827, 4.1437, 14.5424], "angles_deg": [90.0, 90.0, 90.0]}, "primitive_vectors_A": [[6.0827, 0.0, 0.0], [0.0, 4.1437, 0.0], [0.0, 0.0, 14.5424]], "fractional_sites": [["Ca", 0.1331, 0.25, 0.1643], ["Ca", 0.3669, 0.75, 0.6643], ["Ca", 0.8669, 0.75, 0.8357], ["Ca", 0.6331, 0.25, 0.3357], ["Ca", 0.364, 0.25, 0.9092], ["Ca", 0.136, 0.75, 0.4092], ["Ca", 0.636, 0.75, 0.0908], ["Ca", 0.864, 0.25, 0.5908], ["Cu", 0.3961, 0.25, 0.5151], ["Cu", 0.1039, 0.75, 0.0151], ["Cu", 0.6039, 0.75, 0.4849], ["Cu", 0.8961, 0.25, 0.9849]]}, "notes_on_the_results": {"doubts": ["In HSE06 the program warned of a possible lower state, with a gap or unpaired spins, though true metals can get that warning too. None was searched for.", "In r²SCAN its bands' parts of the mean Hall coefficient for equal paths nearly cancel, so unequal scattering could change even its sign."]}, "run_times": ["r²SCAN relaxation of the crystal, with a search for lower electronic states, in our DFT code (12 atoms): 2,220 s on 32 vCPUs (AMD EPYC).", "r²SCAN Fermi sheets at 295 K, with their orbits in a magnetic field, in our DFT code, in which at least one calculation stopped for want of memory: 121 s on 16 vCPUs (AMD EPYC).", "r²SCAN Fermi sheets at 295 K, with their orbits in a magnetic field, in our DFT code (12 atoms): 153 s on 16 vCPUs (AMD EPYC).", "r²SCAN Fermi sheets at 0 K, with their orbits in a magnetic field, in our DFT code, 2 runs (12 atoms): 104 to 244 s each on 16 vCPUs (Intel Xeon).", "PBEsol Fermi sheets at 295 K, with their orbits in a magnetic field, in our DFT code, in which at least one calculation stopped for want of memory: 374 s on 16 vCPUs (Intel Xeon).", "PBEsol Fermi sheets at 295 K, with their orbits in a magnetic field, in our DFT code (12 atoms): 110 s on 16 vCPUs (AMD EPYC 9755).", "LAK Fermi sheets at 295 K, with their orbits in a magnetic field, in our DFT code, in which at least one calculation stopped for want of memory: 121 s on 16 vCPUs (AMD EPYC).", "LAK Fermi sheets at 295 K, with their orbits in a magnetic field, in our DFT code (12 atoms): 321 s on 16 vCPUs (Intel Xeon).", "HSE06 Fermi sheets at 295 K, with their orbits in a magnetic field, in our DFT code, in which at least one calculation stopped for want of memory: 645 s on 16 vCPUs (Intel Xeon).", "HSE06 Fermi sheets at 295 K, with their orbits in a magnetic field, in our DFT code (12 atoms): 381 s on 16 vCPUs (Intel Xeon).", "r²SCAN Fermi sheets at 295 K, for the sum over their triangles, in our DFT code (12 atoms): 683 s on 16 vCPUs (AMD EPYC).", "PBEsol Fermi sheets at 295 K, for the sum over their triangles, in our DFT code (12 atoms): 625 s on 16 vCPUs (Intel Xeon).", "LAK Fermi sheets at 295 K, for the sum over their triangles, in our DFT code, in which at least one calculation stopped for want of memory: 85 s on 16 vCPUs (AMD EPYC).", "LAK Fermi sheets at 295 K, for the sum over their triangles, in our DFT code (12 atoms): 608 s on 32 vCPUs (AMD EPYC).", "HSE06 Fermi sheets at 295 K, for the sum over their triangles, in our DFT code, in which at least one calculation stopped for want of memory: 300 s on 16 vCPUs (Intel Xeon).", "HSE06 Fermi sheets at 295 K, for the sum over their triangles, in our DFT code (12 atoms): 978 s on 32 vCPUs (AMD EPYC)."]}